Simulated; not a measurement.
{"formula": "Ti2FePtSb2", "space_group": "I-42d", "property": "point defect", "of": {"defect": "Te on Sb's site"}, "method": {"name": "HSE06 supercell at one k-point, with the atoms held where r²SCAN left them after a search in PBEsol, and corrected for its size", "program": "VASP 6.6.1, with our DFT code for the band gap and the permittivities, and pydefect 0.10.1 for the correction"}, "notes": ["Charges from +1 to −1 were calculated, in a supercell of 60 atoms whose images lie 11.3 Å apart. There, at one mean-value k-point, away from Γ, VASP relaxed eleven defect structures with PBEsol, and then, with r²SCAN, the best at each charge that the defect held. A relaxation stops, often at its first step in the second functional, once it is predicted to gain under 4 meV more in the first or 8 meV in the second, and that gain is counted. One that runs out of steps may have up to 50 meV left. The size correction (after Kumagai and Oba) uses a static permittivity of 32 to 34 by axis.", "HSE06 may make the gap of a non-magnetic compound of Fe far too wide, as it does pyrite's by over 1 eV, so levels may lie nearer one edge or both than is given."], "caution": "Some of these results are doubtful; see the notes after them.", "values": {"host_band_gap_eV": 1.59, "stable_charges": null, "transition_levels": null}, "structure": {"cell": {"a": 6.056, "c": 11.966}, "sites": [["Ti", "8d", 0.2374, 0.25, 0.125], ["Fe", "4a", 0, 0, 0], ["Pt", "4b", 0, 0, 0.5], ["Sb", "8d", 0.769, 0.25, 0.125]], "relaxed_in": "r²SCAN", "starting_structure": "a calculated one from the Open Quantum Materials Database"}, "ground_state": {"method": "r²SCAN", "program": "our DFT code", "energy_above_hull_meV_per_atom": 0, "magnetic_order": "none"}, "notes_on_the_results": {"notes": ["VASP then ran HSE06 on two of the defect's structures and on the perfect cell, with the atoms held. Those are the states that were stable in r²SCAN or might become so, and the hybrid hasn't tested any other charge. The valence-band top is the perfect cell's highest level, moved by r²SCAN's step from its k-point to the true top, and the gap of 1.6 eV is HSE06's by our DFT code. These values leave out spin–orbit coupling, which narrows the ground state's gap by 0.05 eV.", "The defect seems to be neutral at every Fermi level, with no level found in the gap. No positive state was found to be stable in the gap. No negative state was found to be stable in the gap.", "Counting from the valence-band top, the study from r²SCAN's energies, in the same gap, has (+1/0) shallow, about 0.011 eV from the conduction-band bottom by a hydrogen-like model.", "At a charge of 0, with one unpaired electron, it has 2 Fe at 2.51 Å, 2 Pt at 2.69 Å and 5 Ti at 2.84 to 3.06 Å, where Sb had 2 Fe at 2.55 Å, 2 Pt at 2.68 Å and 5 Ti at 2.84 to 3.03 Å.", "At a charge of 0, HSE06 leaves a force of 0.7 eV/Å, net of any in the perfect cell, on an atom, so that state might gain up to some tenths of an eV by relaxing. At a charge of 0 a carrier has a wide orbital, which in so small a cell gains up to 0.12 eV too much by exchange with itself, so it may be bound that much less.", "At a charge of 0 the host's own atoms have taken moments in the hybrid, which the runs without spin lack. That can make it far too stable, so these levels and energies can't be trusted. At a charge of −1 the extra electrons spread widely from each of the search's usual starting structures that settled in PBEsol, whose conduction band lies too low. So four distorted starting structures were relaxed again at a k-point where that band lies 0.16 eV higher. None gave a settled structure with those electrons localised in the gap. A DX centre isn't ruled out.", "In our runs such a defect very seldom keeps an odd electron at every Fermi level, so another stable charge and its level may well have been missed. Only the nearest neighbours are listed, so longer bonds may be left out.", "The remaining notes are on the crystal's structure and ground state.", "Without spin–orbit coupling, a narrow gap in r²SCAN of a compound of Sb, Te, Hg or Tl can be too wide as well as too narrow."], "on_the_method": {"known_error": "Twenty donors' levels were 0.13 eV from measured ones on average, but the eight deeper than 0.1 eV were 0.3 off and the worst 1.2."}}, "run_times": {"this_property": ["Our DFT code, r²SCAN single point (12 atoms, 75 k-points): 9 s on 4 vCPUs (AMD EPYC).", "Our DFT code, HSE06 single point with band energies (12 atoms, 75 k-points, bands at 4 k-points): 1.8 min on 16 vCPUs (AMD EPYC).", "Our DFT code, r²SCAN single point with band energies (12 atoms, 5×5×5 k-mesh, bands at 4 k-points): 9 s on 4 vCPUs (AMD EPYC).", "Our DFT code, r²SCAN DFPT Γ-point phonons, permittivity and Born charges with their ground state (12 atoms, 5×5×5 k-mesh, further k-points of its own for the field's response): 55 s on 16 vCPUs (AMD EPYC).", "pydefect, finite-size charge corrections, 10 runs: 2 to 3 s each on 4 vCPUs (AMD EPYC), summing to 26 s.", "Its runs, timed or not, include those on the perfect crystal, and the semilocal search for the defect's structures."]}}